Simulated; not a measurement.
{"formula": "Ag2GaBO4", "space_group": "I-4", "property": "dielectric response", "method": {"name": "r²SCAN perturbation theory, at 0 K", "program": "dft", "known_error": "In our tests against measurements, in r²SCAN, electronic permittivities under 5, in transition metals' compounds, were typically 10% off (4 crystals), and static ones under 20 were 4% off (85, mostly measured at room temperature)."}, "notes": ["In our tests on crystals that have gaps under 1.5 eV and no Pb or Bi, the electronic permittivity was up to 40% off.", "The indices and the reflectance, at normal incidence, hold well below the gap and above the vibrations, and the polarisability is by Clausius and Mossotti's relation. A single permittivity is a mean over directions, and the single index and the reflectance follow from the mean electronic permittivity. The principal indices are listed lowest first, and the birefringence is their spread.", "Tensors have x along a and y in the plane of a and b, and a Born tensor is that of the atom at its site's listed position, with a row for each direction of the field. An element's sites are numbered in the structure's order.", "The listed frequencies are harmonic, at Γ and transverse, with each degenerate set given once. Stability away from Γ wasn't calculated.", "The static permittivity is for a cell that keeps its shape, so it leaves out any part from a piezoelectric strain.", "The remaining notes are on the crystal's structure and ground state.", "r²SCAN puts Cu's and Ag's filled d levels too high, so such a compound's gap is typically 0.8 to 1.5 eV too narrow, and can close."], "caution": "Some of these results are doubtful; see the notes after them.", "structure": {"cell": {"a": 4.894, "c": 7.507}, "sites": [["Ag", "2a", 0, 0, 0], ["Ag", "2c", 0, 0.5, 0.25], ["Ga", "2b", 0, 0, 0.5], ["B", "2d", 0, 0.5, 0.75], ["O", "8g", 0.1277, 0.2842, 0.6385]], "relaxed_in": "r²SCAN", "starting_structure": "a calculated one from the Alexandria database"}, "values": {"static_permittivity": 11.1, "electronic_permittivity": 4.51, "ionic_permittivity": 6.57, "refractive_index": 2.12, "principal_refractive_indices": [2.1, 2.135, 2.135], "birefringence": 0.035, "reflectance_below_the_gap": 0.129, "electronic_polarisability_Å3_per_formula_unit": 11.6, "static_permittivity_tensor": [[10.7, 0, 0], [0, 10.7, 0], [0, 0, 11.7]], "electronic_permittivity_tensor": [[4.56, 0, 0], [0, 4.56, 0], [0, 0, 4.41]], "born_charges_e": [{"site": "Ag1", "mean": 1.32, "tensor": [[1.39, -0.02, 0], [0.02, 1.39, 0], [0, 0, 1.19]]}, {"site": "Ag2", "mean": 1.39, "tensor": [[1.48, -0.03, 0], [0.03, 1.48, 0], [0, 0, 1.2]]}, {"site": "Ga", "mean": 3.01, "tensor": [[3.02, 0.11, 0], [-0.11, 3.02, 0], [0, 0, 2.99]]}, {"site": "B", "mean": 2.73, "tensor": [[2.76, 0.03, 0], [-0.03, 2.76, 0], [0, 0, 2.66]]}, {"site": "O", "mean": -2.11, "tensor": [[-1.89, 0.19, 0.23], [0.23, -2.44, -0.56], [0.21, -0.51, -2.01]]}], "infrared_active_frequencies_cm-1": [64, 77, 96, 147, 216, 301, 384, 517, 652, 700, 834, 844], "permittivity_that_each_adds": [0.22, 0.05, 1.03, 1.26, 0.8, 1.01, 1.08, 0.0, 0.0, 0.02, 0.35, 0.75], "other_optical_frequencies_cm-1": [394, 447, 882], "highest_polar_longitudinal_frequency_cm-1": 954}, "ground_state": {"method": "r²SCAN", "program": "dft", "energy_above_hull_meV_per_atom": 77, "magnetic_order": "none"}, "notes_on_the_results": {"notes": ["The k-mesh may be coarse for the vibrations. It wasn't refined further, since a small error in their forces would change the static permittivity by under 4%.", "The least direct gap is only 1.25 eV in r²SCAN, whose gaps are usually too narrow, so the electronic permittivity and the figures that grow with it may be too large. In our tests r²SCAN's ε∞ was 7% above measurement in GaAs, but 29% in Cu₂O, whose band edge has d states.", "Of the 6.57 that the ions add to the mean permittivity, 1.26 comes from the vibration at 147 cm⁻¹ (kinetic energy 40% Ag, 34% Ga and 23% O), 1.08 from that at 384 cm⁻¹ (64% O and 29% Ga) and 1.03 from that at 96 cm⁻¹ (40% Ag, 32% Ga and 24% O). The lowest vibration that adds 0.1 or more is at 64 cm⁻¹ (84% Ag and 13% O), and adds 0.22. The polar vibrations' mean frequency, weighted by what each adds and taken over inverse squares, is 156 cm⁻¹.", "The lowest optical vibration's kinetic energy is 84% Ag and 13% O, and the highest one's 100% O."]}, "run_times": {"this_property": ["r²SCAN DFPT Γ-point phonons, permittivity and Born charges with their ground state (8 atoms, 245 k-points, further k-points of its own for the field's response): 1.9 min on 4 vCPUs (Intel Xeon 6975P-C)."]}}